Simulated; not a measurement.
{"formula": "Zr2CoIrSb2", "space_group": "Pm", "property": "Mössbauer parameters", "of": {"nucleus": "193Ir"}, "method": {"name": "r²SCAN", "program": "dft", "known_error": "These runs use's own PAW data, which differ from the ground state's."}, "notes": ["Spin–orbit coupling is left out, which can move the gradients at and beside Ir and Sb. In our tests it moved some heavy elements' by next to nothing, and Bi's in Bi₂Se₃ by over half.", "The remaining notes are on the crystal's structure and ground state.", "r²SCAN puts the magnetic metals Cr, Fe and Co too low in energy beside many of their compounds, so one that has been made can seem unstable, most of all where that element is among its competing phases.", "With spin–orbit coupling a gap in r²SCAN is usually too narrow, so it needn't be nearer the real one than the gap without."], "caution": "The crystal's structure or ground state is in some doubt; see the notes after the results.", "structure": {"cell": {"a": 7.61, "b": 4.386, "c": 14.544, "beta": 99.89}, "sites": [["Zr", "1a", 0, 0, 0], ["Zr", "1a", 0.2426, 0, 0.7509], ["Zr", "1a", 0.4919, 0, 0.5027], ["Zr", "1a", 0.7466, 0, 0.2433], ["Zr", "1b", 0.0054, 0.5, 0.5039], ["Zr", "1b", 0.2457, 0.5, 0.2436], ["Zr", "1b", 0.5006, 0.5, 0.0037], ["Zr", "1b", 0.758, 0.5, 0.7553], ["Co", "1a", 0.1856, 0, 0.5651], ["Co", "1a", 0.6871, 0, 0.0613], ["Co", "1a", 0.939, 0, 0.8159], ["Co", "1b", 0.1857, 0.5, 0.0607], ["Ir", "1a", 0.4341, 0, 0.3103], ["Ir", "1b", 0.4372, 0.5, 0.815], ["Ir", "1b", 0.6871, 0.5, 0.5656], ["Ir", "1b", 0.9358, 0.5, 0.3109], ["Sb", "1a", 0.1236, 0, 0.3795], ["Sb", "1a", 0.371, 0, 0.1189], ["Sb", "1a", 0.6331, 0, 0.8792], ["Sb", "1a", 0.8817, 0, 0.63], ["Sb", "1b", 0.1198, 0.5, 0.8786], ["Sb", "1b", 0.3669, 0.5, 0.6257], ["Sb", "1b", 0.6237, 0.5, 0.3756], ["Sb", "1b", 0.873, 0.5, 0.1188]], "relaxed_in": "r²SCAN", "starting_structure": "a calculated one from the Open Quantum Materials Database"}, "values": {"sites": {"Ir1": {"isomer_shift_mm_per_s": 0.42, "quadrupole_splitting_mm_per_s": 0.66, "Vzz_1e21_V_per_m2": 4.13, "asymmetry": 0.45, "Vzz_axis": "along its bonds to Sb and Zr"}, "Ir2": {"isomer_shift_mm_per_s": 0.44, "quadrupole_splitting_mm_per_s": -0.15, "Vzz_1e21_V_per_m2": -0.93, "asymmetry": 0.66, "Vzz_axis": "at 17° to its shortest bond (to Zr)"}, "Ir3": {"isomer_shift_mm_per_s": 0.42, "quadrupole_splitting_mm_per_s": -0.12, "Vzz_1e21_V_per_m2": -0.76, "asymmetry": 0.01, "Vzz_axis": "at 20° to its shortest bond (to Zr)"}, "Ir4": {"isomer_shift_mm_per_s": 0.41, "quadrupole_splitting_mm_per_s": 0.64, "Vzz_1e21_V_per_m2": 4.06, "asymmetry": 0.39, "Vzz_axis": "along its bonds to Sb and Zr"}}, "mean_isomer_shift_mm_per_s": 0.42}, "ground_state": {"method": "r²SCAN", "program": "dft", "energy_above_hull_meV_per_atom": 19, "magnetic_order": "none"}, "notes_on_the_results": {"notes": ["The parameters are for atoms at rest. Velocities are for the γ ray of 73 keV. The splitting has the sign of eQVzz, for the ground level's tabulated quadrupole moment Q of +751 mb (Stone, IAEA, INDC(NDS)-0833, 2021). A site's number counts its element's sites in the structure's order.", "By Löwdin's projections in the DFT code, Ir1's d orbitals hold 8.15 electrons, and dxy + dx²−y² − (dxz + dyz)/2 − dz² is +0.02, with z along the axis of Vzz; Ir2's d orbitals hold 8.15 electrons, and dxy + dx²−y² − (dxz + dyz)/2 − dz² is +0.01, with z along the axis of Vzz; Ir4's d orbitals hold 8.15 electrons, and dxy + dx²−y² − (dxz + dyz)/2 − dz² is +0.02, with z along the axis of Vzz. These counts move charge from anions to cations, so they compare only between sites with like neighbours, and to about 0.03 electron. A positive imbalance makes Vzz more positive, but uneven p orbitals, which aren't counted, often outweigh it.", "The isomer shift is against Ir metal, from the density at the nucleus by a straight line that is fitted to the measured shifts of 7 sites. So few sites make the known error itself unsure, and five of them are complex ions, which we calculated in salts of our own choice.", "The remaining notes are on the crystal's structure and ground state.", "The ground state's band edges weren't searched for again with spin–orbit coupling, so its gap with that may be too wide.", "Without spin–orbit coupling, a narrow gap in r²SCAN of a compound of Sb, Te, Hg or Tl can be too wide as well as too narrow."]}, "run_times": {"this_property": ["r²SCAN single point with electric field gradients (24 atoms, 80 k-points): 1.9 min on 4 vCPUs (Intel Xeon).", "r²SCAN single point (24 atoms, 80 k-points): 71 s on 16 vCPUs (AMD EPYC).", "Together these used 26 vCPU-minutes."]}}